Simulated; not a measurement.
{"formula": "HfTi5N5", "space_group": "C2/m", "property": "orbital make-up of the electronic states", "method": {"name": "r²SCAN, with Löwdin's projections of the states", "program": "our DFT code", "known_error": "In our tests on 61 crystals, our DFT code and VASP agreed within 0.05 eV on a centre and 1 point on a share nine times in ten, but another choice of orbitals often changes a share by 10 to 60% of itself, and typically moves a centre by 0.1 eV, or by 0.3 for an early metal's d and 0.7 for a metal's p."}, "notes": ["Our DFT code projects the states on free atoms' orbitals, made orthogonal by Löwdin's method, and our own script averages over energy, so counts and shares are approximate.", "A shell's centre is the mean energy of the middle 80% of its filled states, over all its element's atoms, and its marks are the means around their 10% and 90% points. Its count includes its share of the bonds, so a formally empty shell has one too.", "What a shell has below the lowest energy that is counted, as in the 2s bands of N, O and F, is left out, so its count can be short.", "Energies are from the Fermi level, and states are counted down to −12 eV. A shell may have gaps between its marks, so its centre is a mean and needn't be a level. Weight in a distant band can pull a mark far out, and the centre too.", "Densities of states are of both spins, and are converged to about 5%, except beside narrow peaks and in dips. Those at the Fermi level are averaged over about 0.1 eV, so beside a steep edge they take in its tail.", "The rest of the states lies in shells that aren't named, such as most elements' outer s, or in no orbital, as between the atoms. Most metals' empty p shells aren't projected on, so their neighbours' counts and shares take in part of that weight.", "These states are calculated without spin–orbit coupling, which would split Hf 5d."], "structure": {"cell": {"a": 9.59, "b": 4.314, "c": 6.043, "beta": 108.58}, "sites": [["Hf", "2a", 0, 0, 0], ["Ti", "2c", 0, 0, 0.5], ["Ti", "4i", 0.3232, 0, 0.6661], ["Ti", "4i", 0.3276, 0, 0.1605], ["N", "2b", 0, 0.5, 0], ["N", "4i", 0.1683, 0, 0.8297], ["N", "4i", 0.1685, 0, 0.3399]], "relaxed_in": "r²SCAN", "starting_structure": "a calculated one from the Alexandria database"}, "values": {"filled_shells": {"Hf 5d": {"electrons_per_atom": 2.3, "centre_eV": -5.15, "lower_mark_eV": -7.3, "upper_mark_eV": -1.2}, "Ti 3d": {"electrons_per_atom": 2.6, "centre_eV": -3.07, "lower_mark_eV": -6.4, "upper_mark_eV": -0.3}, "N 2p": {"electrons_per_atom": 4.2, "centre_eV": -5.53, "lower_mark_eV": -7.1, "upper_mark_eV": -4.0}}, "states_at_the_fermi_level_per_eV_per_atom": 0.5, "mean_states_per_eV_per_atom_in_ranges_from_the_fermi_level": {"−1.5 to 0 eV": 0.35, "−0.3 to 0 eV": 0.42, "0 to 0.3 eV": 0.53, "0 to 1.5 eV": 0.58}, "shares_at_the_fermi_level_percent": {"Ti 3d": 85, "N 2p": 8, "Hf 5d": 3, "the rest": 4}, "states_at_the_fermi_level_per_eV_per_atom_of_its_element": {"Hf 5d": 0.19, "Ti 3d": 0.94, "N 2p": 0.086}}, "ground_state": {"method": "r²SCAN", "program": "our DFT code", "energy_above_hull_meV_per_atom": 36, "magnetic_order": "none"}, "notes_on_the_results": {"notes": ["Within 1.5 eV of the Fermi level the density of states, per eV and atom and averaged over about 0.1 eV, is highest (0.93) at +1.30 eV. Within 1.5 eV of the Fermi level it is lowest (0.25) at the lower end of that range."]}, "run_times": {"this_property": ["Our DFT code, r²SCAN single point with density of states (11 atoms, 486 k-points, 3,468-point k-mesh for the density of states, spin-polarised): 1.9 min on 16 vCPUs (AMD EPYC)."]}}